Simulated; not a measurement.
{"formula": "Li2CaHfF8", "space_group": "I-4", "property": "dielectric response", "method": {"name": "r²SCAN perturbation theory, at 0 K", "program": "our DFT code", "known_error": "In our tests against measurements, in r²SCAN, electronic permittivities under 5, in transition metals' compounds, were typically 10% off (4 crystals), and static ones under 20 were 4% off (85, mostly measured at room temperature)."}, "notes": ["The indices and the reflectance, at normal incidence, hold well below the gap and above the vibrations, and the polarisability is by Clausius and Mossotti's relation. A single permittivity is a mean over directions, and the single index and the reflectance follow from the mean electronic permittivity. The principal indices are listed lowest first, and the birefringence is their spread.", "Tensors have x along a and y in the plane of a and b, and a Born tensor is that of the atom at its site's listed position, with a row for each direction of the field. An element's sites are numbered in the structure's order.", "The listed frequencies are harmonic, at Γ and transverse, with each degenerate set given once. Stability away from Γ wasn't calculated.", "The static permittivity is for a cell that keeps its shape, so it leaves out any part from a piezoelectric strain.", "The values leave out spin–orbit coupling.", "The remaining notes are on the crystal's structure and ground state.", "The gap of a halide in r²SCAN is typically 25 to 35% too narrow, by our tests."], "values": {"static_permittivity": 7.54, "electronic_permittivity": 2.24, "ionic_permittivity": 5.31, "refractive_index": 1.5, "principal_refractive_indices": [1.489, 1.489, 1.51], "birefringence": 0.022, "reflectance_below_the_gap": 0.039, "electronic_polarisability_Å3_per_formula_unit": 9.48, "static_permittivity_tensor": [[7.59, 0, 0], [0, 7.59, 0], [0, 0, 7.45]], "electronic_permittivity_tensor": [[2.22, 0, 0], [0, 2.22, 0], [0, 0, 2.28]], "born_charges_e": [{"site": "Li1", "mean": 1.1, "tensor": [[1.1, -0.03, 0], [0.03, 1.1, 0], [0, 0, 1.12]]}, {"site": "Li2", "mean": 1.12, "tensor": [[1.25, 0.05, 0], [-0.05, 1.25, 0], [0, 0, 0.86]]}, {"site": "Ca", "mean": 2.38, "tensor": [[2.24, -0.01, 0], [0.01, 2.24, 0], [0, 0, 2.64]]}, {"site": "Hf", "mean": 4.42, "tensor": [[4.34, -0.02, 0], [0.02, 4.34, 0], [0, 0, 4.59]]}, {"site": "F1", "mean": -1.13, "tensor": [[-1.06, 0.03, -0.35], [0.01, -1.01, 0.32], [-0.3, 0.29, -1.32]]}, {"site": "F2", "mean": -1.13, "tensor": [[-1.36, -0.33, 0.34], [-0.32, -1.03, 0.04], [0.32, 0.06, -0.99]]}], "infrared_active_frequencies_cm-1": [120, 174, 181, 210, 211, 251, 273, 292, 344, 349, 363, 367, 377, 407, 429, 446, 448, 490], "permittivity_that_each_adds": [1.13, 0.15, 0.65, 0.21, 0.07, 0.72, 0.03, 0.45, 0.48, 0.18, 0.05, 0.29, 0.06, 0.11, 0.06, 0.02, 0.57, 0.08], "other_optical_frequencies_cm-1": [158, 225, 313, 378, 404, 532], "highest_polar_longitudinal_frequency_cm-1": 602}, "structure": {"cell": {"a": 5.089, "c": 10.495}, "sites": [["Li", "2a", 0, 0, 0], ["Li", "2c", 0, 0.5, 0.25], ["Ca", "2b", 0, 0, 0.5], ["Hf", "2d", 0, 0.5, 0.75], ["F", "8g", 0.1468, 0.2874, 0.9112], ["F", "8g", 0.1843, 0.7856, 0.3203]], "relaxed_in": "r²SCAN", "starting_structure": "a measured one from the Crystallography Open Database"}, "ground_state": {"method": "r²SCAN", "program": "our DFT code", "energy_above_hull_meV_per_atom": 0, "magnetic_order": "none"}, "repeats": [{"of": "the dielectric response", "report": ["VASP calculated the response to a field from finite fields, and the vibrations at Γ from displacements in r²SCAN, for the crystal as our DFT code relaxed it.", "Electronic permittivity ε∞, with the ions held: 2.21 in the plane of a and b and 2.28 along c, with a mean of 2.23. Well below the gap and above the vibrations, the mean gives a refractive index of 1.494, and the birefringence is 0.022, with the higher index for a field along c.", "Born charges in e, as means over directions: Li1 +1.11, Li2 +1.12 (principal values +0.89, +1.24 and +1.24), Ca +2.36, Hf +4.41, F1 −1.13 (principal values −1.65, −1.01 and −0.72), F2 −1.13 (principal values −1.70, −0.96 and −0.72).", "Static permittivity, with the ions free and the cell held: 7.37 in the plane of a and b and 7.29 along c, with a mean of 7.35. Of the 5.11 that the ions add to the mean, 1.09 comes from the vibration at 122 cm⁻¹ (kinetic energy 88% F), 0.71 from that at 252 cm⁻¹ (59% F, 25% Hf and 10% Ca) and 0.63 from that at 183 cm⁻¹ (69% F and 21% Hf). The polar vibrations' mean frequency, weighted by what each adds and taken over inverse squares, is 198 cm⁻¹.", "Optical vibrations at Γ, without the longitudinal shift, run from 122 to 537 cm⁻¹, and number 33. The lowest one's kinetic energy is 88% F, and the highest one's 100% F. With the field that a long polar wave brings, the highest frequency in any direction is 616 cm⁻¹, and that vibration's kinetic energy is 53% Li and 40% F.", "VASP's response to a field is on a fixed k-mesh, and unlike our DFT code's has no test of its own error. We set its finite fields up to 2.5 times as strong as those from which VASP warns of tunnelling."]}], "notes_on_the_results": {"notes": ["Of the 5.31 that the ions add to the mean permittivity, 1.13 comes from the vibration at 120 cm⁻¹ (kinetic energy 88% F), 0.72 from that at 251 cm⁻¹ (62% F and 26% Hf) and 0.65 from that at 181 cm⁻¹ (70% F and 21% Hf). The polar vibrations' mean frequency, weighted by what each adds and taken over inverse squares, is 195 cm⁻¹.", "The lowest optical vibration's kinetic energy is 88% F, and the highest one's 100% F."]}, "run_times": {"this_property": ["Our DFT code, r²SCAN DFPT Γ-point phonons, permittivity and Born charges with their ground state (12 atoms, 75 k-points, further k-points of its own for the field's response): 18 s on 16 vCPUs (AMD EPYC)."]}}